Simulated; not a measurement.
{"formula": "Tl2CeAcSe4", "space_group": "P2/m", "property": "band gap", "method": {"name": "HSE06, without phonons or spin–orbit coupling", "program": "dft", "known_error": "We have no test on such magnets, and in our tests on 44 magnetic insulators of 3d metals HSE06 missed the measured gap by 0.7 eV on average."}, "notes": ["The least direct gap is taken within one spin.", "Spin–orbit coupling, which is left out, splits a partly filled f shell, and may change this gap markedly.", "Coordinates of k are in the reciprocal axes of the conventional cell.", "The remaining notes are on the crystal's structure and ground state.", "r²SCAN leaves the 4f electron of trivalent Ce at the Fermi level, which can make an insulator a metal. A partly filled 4f shell has several states in r²SCAN, and a calculation can end in one that is up to 0.1 eV per atom above the lowest.", "r²SCAN+rVV10 can choose the wrong magnetic order, or give one to a crystal that really has none."], "caution": "The crystal's structure or ground state is in some doubt; see the notes after the results.", "structure": {"cell": {"a": 7.689, "b": 4.44, "c": 8.02, "beta": 108.64}, "sites": [["Tl", "1a", 0, 0, 0], ["Tl", "1e", 0.5, 0.5, 0], ["Ce", "1f", 0, 0.5, 0.5], ["Ac", "1g", 0.5, 0, 0.5], ["Se", "2m", 0.2292, 0, 0.7148], ["Se", "2n", 0.2506, 0.5, 0.2806]], "relaxed_in": "r²SCAN+rVV10", "starting_structure": "a calculated one from the Alexandria database"}, "values": {"band_gap_eV": 2.1, "gap_type": "between opposite spins", "valence_top_at": "zone-boundary point k = (0, 0, 0.5)", "conduction_bottom_at": "zone-boundary point k = (0.5, 0.5, −0.5)", "least_direct_gap_eV": 2.36, "least_direct_gap_at": "zone-boundary point k = (0, 0, 0.5)", "band_gap_with_spin_orbit_eV": null}, "ground_state": {"method": "r²SCAN+rVV10", "program": "dft", "energy_above_hull_meV_per_atom": 21, "band_gap_eV": 0.95, "band_gap_with_spin_orbit_eV": 0.87, "magnetic_order": "ferromagnetic", "kind_of_order_is_decided_in_this_method": false}, "notes_on_the_results": {"notes": ["The valence top is in the minority spin, and the conduction bottom in the other.", "HSE06 with spin–orbit coupling isn't set up here for magnets. The change that the coupling makes in r²SCAN+rVV10 would leave a gap of 2.02 eV, but what it does to this partly filled shell there needn't hold in HSE06.", "The remaining notes are on the crystal's structure and ground state.", "The magnetic order is undecided, since the lowest states are too close to rank with confidence.", "The gap depends on the order: in r²SCAN+rVV10 and on the same k-points, another state, with opposed spins and no net moment, has a gap that is 0.07 eV wider.", "The magnetic order is in doubt, since the runs that ranked the orders may have filled the orbitals differently."]}, "run_times": {"this_property": ["HSE06 single point with band energies (8 atoms, 45 k-points, bands at 7 k-points, spin-polarised): 11 min on 32 vCPUs (Intel Xeon)."]}}